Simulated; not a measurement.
{"formula": "TiO2", "space_group": "I4_1/amd", "property": "point defect", "of": {"defect": "interstitial Si"}, "method": {"name": "DD-RSH-CAM supercell at one k-point, with the atoms relaxed from where r²SCAN left them after a search in PBEsol, and corrected for its size, with r²SCAN's changes of energy in a larger supercell of 144 atoms", "program": "Our DFT code for the hybrid's energies, with VASP 6.6.1 for the search and the defect's orbitals, our DFT code for the band gap and the permittivities, and pydefect 0.10.1 for the correction", "known_error": "This sort of defect wasn't checked systematically, but donors' levels deeper than 0.1 eV were 0.4 eV from measured ones on average, and anion vacancies' 0.2 eV; those tests had no larger supercell and no relaxation in the hybrid. This method failed a later check on impurities of many sorts, though it would have passed without the cases in Ge. It missed 6 of 24 measured levels, and we allowed at most a fifth. With each missed one put at a band edge, it was off by 19% of the gap on average, and a guess of mid-gap by 28%. That leaves out 82 more, which it hadn't settled or hadn't been run for. Of the 17 in hosts other than Ge it missed 3, and was off by 14%, against that guess's 25%. Those checks against measurement, and any on this hybrid's levels in the notes, took its energies from VASP, and weren't repeated with our DFT code's, which are used here."}, "notes": ["Charges from +4 to 0 were calculated, in a supercell of 72 atoms whose images lie 9.6 Å apart. There, at one mean-value k-point, away from Γ, VASP relaxed 22 defect structures with PBEsol, and then, with r²SCAN, the best at each charge that the defect held. A relaxation stops, often at its first step in the second functional, once it is predicted to gain under 4 meV more in the first or 8 meV in the second, and that gain is counted. One that runs out of steps may have up to 50 meV left. The size correction (after Kumagai and Oba) uses a static permittivity of 27 to 57 by axis.", "Each charge's spin was chosen at a k-point that splits degenerate levels, and in PBEsol unless another came close there, so a higher one may be the true one. Only its likeliest places were calculated, so a lower one may have been missed. Only the nearest neighbours are listed, so longer bonds may be left out.", "The remaining notes are on the crystal's structure and ground state.", "The gap in r²SCAN is typically 20 to 30% too narrow, by our tests."], "caution": "Some of these results are doubtful; see the notes after them.", "structure": {"origin_choice": 2, "cell": {"a": 3.778, "c": 9.583}, "sites": [["Ti", "4a", 0, 0.75, 0.125], ["O", "8e", 0, 0.25, 0.0823]], "relaxed_in": "r²SCAN", "starting_structure": "a measured one from the Crystallography Open Database"}, "values": {"host_band_gap_eV": 4.66, "stable_charges": null, "transition_levels": [{"charges": "+4/+3", "above_valence_band_eV": 4.39, "below_conduction_band_eV": 0.27}, {"charges": "+3/+2", "above_valence_band_eV": null, "below_conduction_band_eV": null}, {"charges": "+2/+1", "above_valence_band_eV": null, "below_conduction_band_eV": null}, {"charges": "+1/0", "above_valence_band_eV": null, "below_conduction_band_eV": null}], "capture_of_a_carrier": {"charge_before": 3, "captures": "hole", "zero_phonon_line_eV": 4.39, "relaxation_energy_eV": 1.27, "mean_phonon_energy_meV": 91, "huang_rhys_factor": 13.9, "classical_barrier_to_nonradiative_capture_eV": 1.91, "emission_peak_if_radiative_eV": 3.12, "emission_width_at_300_K_eV": 0.83}}, "ground_state": {"method": "r²SCAN", "program": "our DFT code", "energy_above_hull_meV_per_atom": 0, "magnetic_order": "none"}, "notes_on_the_results": {"notes": ["VASP then relaxed the perfect cell and four of the defect's structures in DD-RSH-CAM, on the same lattice. The perfect cell's atoms moved by up to 0.02 Å, which gained 0.19 eV, and the defect's structures were given the same moves beforehand. The valence-band top is the perfect cell's highest level, moved by r²SCAN's step from its k-point to the true top. The gap of 4.66 eV is DD-RSH-CAM's by our DFT code on r²SCAN's structure, plus the 0.09 eV by which relaxing widened it at the cell's k-point. DD-RSH-CAM's share of exact exchange falls from 100% at short range to 17% at long range, which is the inverse of the crystal's electronic permittivity, and is half way between at 0.3 Å. Where a band edge is made of d levels whose shell isn't full, DD-RSH-CAM's gap can be far too wide: by 1 to 3 eV in the monoxides from MnO to NiO (Liu et al., 2020, J. Phys.: Condens. Matter 32, 015502). In our tests it is 0.7 eV too wide in TiO₂, whose shell is empty, and in LiCoO₂, whose cobalt has no moment, it is 6.5 eV where HSE06 gives 4.2. Our DFT code then relaxed each of VASP's DD-RSH-CAM supercells further, with its own PAW files, starting from VASP's spins, and sought no other spin. The hybrid's structures, energies and forces, the potentials for its size corrections and the perfect cell's moves, gain and levels are all our DFT code's. VASP's runs give only the shapes and heights of the defect's orbitals, which decide whether a state counts, and the atoms' shares of the spin.", "With r²SCAN, VASP also relaxed the states that are stable or nearly so in a larger supercell, of 144 atoms whose images lie 12.2 Å apart, and corrected them likewise. That changed their energies by +0.14 eV at +4. DD-RSH-CAM wasn't run in that cell, and its energies at those charges are given the same changes.", "As the Fermi level rises through the gap, the defect's charge seems to go from +4 to +3, then +2, then +1, then 0. (+4/+3) lies 4.39 eV above the valence-band top and 0.27 eV below the conduction-band bottom. (+3/+2) isn't settled: at a charge of +2, a further electron may well be held like the one before it, but this method can't show by how much. (+2/+1) isn't settled: at a charge of +2, a further electron may well be held like the one before it, but this method can't show by how much. (+1/0) isn't settled: at a charge of +1, a further electron may well be held like the one before it, but this method can't show by how much. It isn't known whether the defect can turn negative.", "Counting from the valence-band top, the study from r²SCAN's energies, in HSE06's gap of 3.6 eV, has (+4/+3) shallow, about 0.069 eV from the conduction-band bottom by a hydrogen-like model; (+3/+2) shallow, about 0.039 eV from the conduction-band bottom by a hydrogen-like model; (+2/+1) shallow, about 0.017 eV from the conduction-band bottom by a hydrogen-like model; (+1/0) shallow, under 0.01 eV from the conduction-band bottom by a hydrogen-like model. That study's figures are by VASP.", "At a charge of +3, with one unpaired electron and 93% of the atoms' spin on one Ti, it has 5 O at 1.65 to 1.75 Å, and one O atom has moved 0.8 Å towards it. At a charge of +4, it has 5 O at 1.66 to 1.75 Å, and one O atom has moved 0.8 Å towards it.", "At a charge of +3 the defect can capture a hole from the valence-band top, which frees 4.39 eV. The atoms then move, by 1.2 amu^½ Å in mass-weighted distance, and give 1.27 eV to phonons, so the emission peaks at 3.12 eV. Of that relaxation, 0.58 eV is the correction for the cell's size, mostly for the ions' polarisation beyond it. The motion and its forces are only those within the cell. By the forces that set off that motion, the phonons' mean energy is 91 meV, and so the Huang–Rhys factor is 14. That makes the band 0.80 eV wide at half its height in the cold, and 0.83 eV at 300 K. The two states' parabolas cross 1.9 eV up, which is the classical barrier to capture without light. Any error in DD-RSH-CAM's gap passes into these energies. Stiff modes rule the phonons' mean energy, so the Huang–Rhys factor is a lower bound. This hybrid's light wasn't checked against measurement.", "These further numbers aren't settled. By DD-RSH-CAM's own states, at +4, +3 and +2, (+3/+2) lies 1.65 eV inside the conduction band.", "The larger supercell lowers the level (+4/+3) by 0.14 eV, or 3% of the gap. That move may be false, since the charge +3 wasn't run there and got no change."]}, "run_times": {"this_property": ["Our DFT code, r²SCAN DFPT permittivity and Born charges with their ground state (6 atoms, 200 k-points, further k-points of its own for the field's response): 10 s on 4 vCPUs (AMD EPYC).", "Our DFT code, RPA@r²SCAN dielectric matrix at one q-point with its ground state (6 atoms, 9 k-points, 614 empty bands, 150 eV screening cutoff): 5 s on 4 vCPUs (AMD EPYC).", "Our DFT code, DD-RSH-CAM single point (6 atoms, 147 k-points): 11 s on 16 vCPUs (AMD EPYC).", "Our DFT code, DD-RSH-CAM's screened stand-in single point with band energies (6 atoms, 147 k-points, bands at 5 k-points): 33 s on 16 vCPUs (AMD EPYC).", "Our DFT code, r²SCAN single point (6 atoms, 147 k-points): 3 s on 4 vCPUs (AMD EPYC).", "Our DFT code, HSE06 single point with band energies (6 atoms, 147 k-points, bands at 5 k-points): 23 s on 16 vCPUs (AMD EPYC).", "Our DFT code, r²SCAN single point with band energies (6 atoms, 243 k-points, bands at 4 k-points): 7 s on 4 vCPUs (AMD EPYC).", "Our DFT code, r²SCAN DFPT Γ-point phonons, permittivity and Born charges with their ground state (6 atoms, 200 k-points, further k-points of its own for the field's response): 23 s on 4 vCPUs (Intel Xeon).", "pydefect, finite-size charge corrections, 32 runs: 2 to 6 s each on 4 vCPUs (AMD EPYC), summing to 97 s.", "pydefect, finite-size charge corrections, 5 runs: 2 to 4 s each on 16 vCPUs, summing to 12 s.", "Our DFT code, DD-RSH-CAM single point of a supercell (72 atoms, 1 k-point): 2.9 min on 4 vCPUs (Intel Xeon).", "Our DFT code, DD-RSH-CAM single point of a supercell (73 atoms, 1 k-point): 2.9 min on 16 vCPUs (Intel Xeon).", "Our DFT code, DD-RSH-CAM further relaxation of a supercell's atoms, 5 runs (1 k-point): from 4.2 min (72 atoms, 2 steps) to 1.7 h (73 atoms, spin-polarised, 4 steps) on 4 vCPUs (Intel Xeon), summing to 3.5 h.", "Its runs, timed or not, include those on the perfect crystal, and the semilocal search for the defect's structures."]}}